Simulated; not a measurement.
{"formula": "C18H16O5", "space_group": "P-1", "property": "orbital make-up of the electronic states", "method": {"name": "r²SCAN+rVV10, with Löwdin's projections of the states", "program": "our DFT code", "known_error": "In our tests on 61 crystals, our DFT code and VASP agreed within 0.05 eV on a centre and 1 point on a share nine times in ten, but another choice of orbitals often changes a share by 10 to 60% of itself, and typically moves a centre by 0.1 eV, or by 0.3 for an early metal's d and 0.7 for a metal's p."}, "notes": ["Our DFT code projects the states on free atoms' orbitals, made orthogonal by Löwdin's method, and our own script averages over energy, so counts and shares are approximate.", "A shell's centre is the mean energy of the middle 80% of its filled states, over all its element's atoms, and its marks are the means around their 10% and 90% points. Its count includes its share of the bonds, so a formally empty shell has one too.", "What a shell has below the lowest energy that is counted, as in the 2s bands of N, O and F, is left out, so its count can be short.", "Energies are from the valence-band top, and states are counted down to −12 eV. A shell may have gaps between its marks, so its centre is a mean and needn't be a level. Weight in a distant band can pull a mark far out, and the centre too.", "The shares of the highest filled and the lowest empty state are means over any states that are degenerate with them. Those within 0.3 eV can differ, since a flatter band nearby can outweigh that state.", "The rest of the states lies in shells that aren't named, such as most elements' outer s, or in no orbital, as between the atoms.", "The remaining notes are on the crystal's structure and ground state.", "In a crystal of molecules, the gap in r²SCAN+rVV10 was typically 35 to 45% narrower than by G₀W₀ in our tests."], "structure": {"cell": {"a": 8.449, "b": 10.197, "c": 10.064, "alpha": 63.7, "beta": 72.29, "gamma": 65.85}, "sites": [["C", "2i", 0.0073, 0.1958, 0.4429], ["C", "2i", 0.0855, 0.8931, 0.8461], ["C", "2i", 0.1486, 0.0133, 0.807], ["C", "2i", 0.1813, 0.4838, 0.0787], ["C", "2i", 0.1755, 0.7445, 0.936], ["C", "2i", 0.223, 0.5861, 0.4379], ["C", "2i", 0.2519, 0.7241, 0.3967], ["C", "2i", 0.2543, 0.2483, 0.8335], ["C", "2i", 0.3017, 0.9888, 0.8541], ["C", "2i", 0.3257, 0.7183, 0.9869], ["C", "2i", 0.3543, 0.4648, 0.3981], ["C", "2i", 0.3666, 0.1177, 0.8121], ["C", "2i", 0.3888, 0.8397, 0.944], ["C", "2i", 0.4126, 0.7481, 0.308], ["C", "2i", 0.4426, 0.2067, 0.4115], ["C", "2i", 0.449, 0.8938, 0.2515], ["C", "2i", 0.4596, 0.3798, 0.7228], ["C", "2i", 0.4847, 0.52, 0.6824], ["H", "2i", 0.0332, 0.0867, 0.1912], ["H", "2i", 0.0424, 0.709, 0.6577], ["H", "2i", 0.083, 0.0916, 0.4185], ["H", "2i", 0.0893, 0.2269, 0.4818], ["H", "2i", 0.0779, 0.1288, 0.7381], ["H", "2i", 0.1083, 0.4115, 0.0912], ["H", "2i", 0.1034, 0.5653, 0.5071], ["H", "2i", 0.1196, 0.263, 0.8872], ["H", "2i", 0.1671, 0.4944, 0.1857], ["H", "2i", 0.3198, 0.4322, 0.0414], ["H", "2i", 0.3933, 0.6047, 0.0602], ["H", "2i", 0.3838, 0.1153, 0.4619], ["H", "2i", 0.3779, 0.6121, 0.7111], ["H", "2i", 0.438, 0.8308, 0.542], ["H", "2i", 0.4731, 0.236, 0.2904], ["H", "2i", 0.5078, 0.8192, 0.9802], ["O", "2i", 0.108, 0.6309, 0.9692], ["O", "2i", 0.1363, 0.8383, 0.4432], ["O", "2i", 0.2963, 0.3754, 0.7964], ["O", "2i", 0.313, 0.3349, 0.4478], ["O", "2i", 0.3377, 0.0168, 0.2566]], "relaxed_in": "r²SCAN+rVV10", "starting_structure": "a measured one from the Crystallography Open Database"}, "values": {"filled_shells": {"C 2p": {"electrons_per_atom": 2.7, "centre_eV": -5.34, "lower_mark_eV": -9.5, "upper_mark_eV": -1.2}, "H 1s": {"electrons_per_atom": 0.7, "centre_eV": -5.79, "lower_mark_eV": -9.6, "upper_mark_eV": -3.1}, "O 2p": {"electrons_per_atom": 4.2, "centre_eV": -4.64, "lower_mark_eV": -8.3, "upper_mark_eV": -0.7}}, "shares_within_0.3_eV_of_the_valence_band_top_percent": {"C 2p": 74, "O 2p": 23, "H 1s": 2, "the rest": 1}, "shares_within_0.3_eV_of_the_conduction_band_bottom_percent": {"C 2p": 69, "O 2p": 26, "H 1s": 1, "the rest": 4}, "shares_of_the_highest_filled_state_percent": {"C 2p": 75, "O 2p": 22, "H 1s": 2, "the rest": 1}, "shares_of_the_lowest_empty_state_percent": {"C 2p": 69, "O 2p": 26, "H 1s": 1, "the rest": 4}}, "ground_state": {"method": "r²SCAN+rVV10", "program": "our DFT code", "energy_above_hull_meV_per_atom": 249, "magnetic_order": "none"}, "notes_on_the_results": {"notes": ["The remaining notes are on the crystal's structure and ground state.", "Its volume ends 7% smaller than in the measured structure from which it began. The calculation leaves out thermal and zero-point expansion."]}, "run_times": {"this_property": ["Our DFT code, r²SCAN+rVV10 single point with density of states (78 atoms, 36 k-points, 392-point k-mesh for the density of states): 9.7 min on 16 vCPUs (Intel Xeon)."]}}